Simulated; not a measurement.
{"formula": "Sr2ZnO3", "space_group": "Immm", "property": "band gap", "method": {"name": "HSE06, without phonons or spin–orbit coupling, but for the values that name the coupling", "program": "dft", "known_error": "In our tests on 31 oxides and halides of Zn, Cd, Ga, In, Ge, Sn or Sb, HSE06's gap was nearly always narrower than the measured one, by 0.55 eV on average."}, "notes": ["Coordinates of k are in the reciprocal axes of the conventional cell."], "caution": "The crystal's structure or ground state is in some doubt; see the notes after the results.", "structure": {"cell": {"a": 3.478, "b": 3.977, "c": 12.941}, "sites": [["Sr", "4i", 0, 0, 0.3501], ["Zn", "2a", 0, 0, 0], ["O", "2d", 0.5, 0, 0.5], ["O", "4i", 0, 0, 0.1571]], "relaxed_in": "r²SCAN", "starting_structure": "a calculated one from the Open Quantum Materials Database"}, "values": {"band_gap_eV": 2.41, "gap_type": "indirect", "valence_top_at": "zone-boundary point k = (0.5, 0.5, 0)", "conduction_bottom_at": "Γ", "least_direct_gap_eV": 2.47, "least_direct_gap_at": "zone-boundary point k = (0.5, 0.5, 0)", "band_gap_with_spin_orbit_eV": 2.41}, "ground_state": {"method": "r²SCAN", "program": "dft", "energy_above_hull_meV_per_atom": 90, "band_gap_eV": 1.45, "magnetic_order": "none"}, "notes_on_the_results": {"notes": ["Spin–orbit coupling doesn't change the gap in r²SCAN on this structure, and so is taken not to change HSE06's.", "The remaining notes are on the crystal's structure and ground state.", "Another structure of this formula, one built by analogy with a form of Sr₂ZnS₃, in space group Pnma, lies 85 meV per atom below the crystal."]}, "run_times": {"this_property": ["HSE06 single point with band energies (6 atoms, 243 k-points, bands at 3 k-points): 33 s on 16 vCPUs (AMD EPYC).", "r²SCAN+SOC single point with band energies (6 atoms, 144 k-points, with a search for the band edges over many further k-points): 8 s on 16 vCPUs (AMD EPYC).", "Together these used 11 vCPU-minutes.", "Of these, the runs added for a study of the band edges with spin–orbit coupling (methods run: r²SCAN+SOC) used 2.1 vCPU-minutes.", "A calculation may also rest on runs that weren't added for it."]}}